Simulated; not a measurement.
{"formula": "TiBr4", "space_group": "Pa-3", "property": "relaxed structure and ground state", "method": {"name": "r²SCAN", "program": "VASP 6.6.1", "in_general": "The crystal is relaxed with density functional theory in VASP, a plane-wave PAW code, using r²SCAN, a meta-GGA functional, with spin. DFT starts from a learned potential's guess (PET-MAD or PET-OMat) where that lies near the starting structure, and from the starting structure too where the guess goes far. A few collinear magnetic orders are tried wherever a moment survives, and the relaxation keeps the starting symmetry unless such an order lowers it. All this is at 0 K, for perfectly ordered crystals, without zero-point energy, spin–orbit coupling, a Hubbard U or long-range dispersion forces. VASP gives the energies, forces and stresses, and our own optimiser moves the atoms and the cell, with the stress corrected for the finite cutoff."}, "structure": {"cell": {"a": 11.478}, "sites": [["Ti", "8c", 0.1298, 0.1298, 0.1298], ["Br", "8c", 0.2466, 0.2466, 0.2466], ["Br", "24d", 0.01, 0.2465, 0.0157]], "relaxed_in": "r²SCAN", "starting_structure": "a measured one from the Crystallography Open Database", "before_relaxation": {"space_group": "Pa-3", "cell": {"a": 11.258}, "sites": [["Ti", "8c", 0.1311, 0.1311, 0.1311], ["Br", "8c", 0.248, 0.248, 0.248], ["Br", "24d", 0.0094, 0.2482, 0.0165]]}}, "values": {"volume_Å3_per_atom": 37.8, "density_g_per_cm3": 3.23, "formation_energy_eV_per_atom": -1.38, "cohesive_energy_eV_per_atom": 3.37, "band_gap_eV": 3.06, "least_direct_gap_eV": 3.06, "magnetic_order": "none"}, "measured": ["Measured at an unlisted temperature: a = 11.258 Å (Zhurnal Neorganicheskoi Khimii 35, 882, 1990; COD 1535632). The relaxed volume is 6.0% larger. In the measured cell, the relaxed fractional coordinates put every atom within 0.03 Å of its measured place."], "notes_on_the_results": {"notes": ["Relaxed TiBr₄: space group Pa-3, 40 atoms in the primitive cell, 37.80 Å³ per atom, 3.23 g/cm³", "Neighbours: Ti has 4 Br at 2.32 Å [TiBr₄ tetrahedron]. Br1 has 1 Ti at 2.32 Å. Br2 has 1 Ti at 2.32 Å.", "The strongest bonds, judged by their lengths, form separate TiBr₄ groups, and the shortest contact between those is Br–Br at 4.07 Å.", "Formation energy: −1.380 eV per atom, from ω-Ti (space group P6/mmm, lower in r²SCAN than its usual form) and solid Br₂ (space group Cmce).", "Cohesive energy: 3.37 eV per atom, from free atoms. The elements' own are Ti 4.67, Br 1.32. These all leave out spin–orbit coupling, which usually lowers a free atom's energy more than a bound one's, and so would probably lower the crystal's cohesive energy by up to about 0.13 eV per atom.", "Magnetism: no moments survive from a start with parallel spins.", "Band gap (r²SCAN): 3.06 eV, direct, at Γ."]}, "run_times": {"this_calculation": ["The learned potential PET-MAD, first guess at the structure, which DFT may not use (40 atoms): 17 s on 4 vCPUs (AMD EPYC).", "VASP, r²SCAN single point (40 atoms, 4 k-points, spin-polarised, light settings): 22 min on 4 vCPUs (AMD EPYC).", "The learned potential PET-OMat, finite-difference Hessian to precondition DFT's relaxation, 2 runs (40 atoms): 10 to 14 s each on 4 vCPUs (AMD EPYC).", "VASP, r²SCAN relaxation, 2 runs (40 atoms): 17 min (4 k-points, 4 steps) and 21 min (3×3×3 k-mesh, 3 steps) on 16 vCPUs (AMD EPYC).", "VASP, r²SCAN single point with band energies (40 atoms, 2×2×2 k-mesh, bands at 20 k-points): 30 min on 16 vCPUs (AMD EPYC).", "Together these used 20 vCPU-hours."]}}